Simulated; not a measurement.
{"material": "amorphous La₀.₈Ti₀.₂O₁.₃₇N₀.₁₅ on 4H-SiC", "family": "amorphous insulators on GaN and silicon carbide", "design": {"channel": "4H-SiC", "host": "La", "guest": "Ti", "share": 0.2, "nitrogen": 0.1}, "what": "one periodic stack of amorphous La₀.₈Ti₀.₂O₁.₃₇N₀.₁₅ and 4H-SiC(0001), with two interfaces", "formula": "La28Ti7C120H24N6O59Si120", "method": "Quenched from the melt with the learned potential PET-MAD, and partly relaxed in r²SCAN with the channel's inner planes held. The barriers use this stack's line-up, HSE06 edges for the channel, and dielectric-dependent PBE0 edges for the vibrating glass. The channel is two mirrored halves, whose backs are capped with hydrogen and face each other across a gap.", "check_against_measurements": {"summary": "Barriers for holes were compared with 18 photoemission values from three groups, mostly of simple oxides on GaN. A change of insulator within one group's values was 0.63 eV off, against 1.03 eV for predicting no change, but among the metal oxides alone it was hardly better than predicting no change. Barriers for electrons failed the same check (1.6 eV off, no better than no change), and oxynitrides, the interface's own dipole and the other properties are unchecked.", "properties": {"barrier for holes": {"bar": "missed, with an error in a change of 0.63 eV, where 0.5 was allowed and predicting no change gives 1.03", "least_change_taken_as_resolved": "0.65 eV"}}, "failed": {"barrier for electrons": "an error in a change of 1.63 eV, against a bar of 0.50 and 1.60 for predicting no change"}}, "known_limit": "Against 12 measured cases on GaN and SiC, ten of this method's conduction edges were within about 0.8 eV, as often high as low. MgO's was about 3 eV too low, and that of an oxide of Al and Ti 1.5 eV too high. So a change in the barrier for electrons between insulators was no better than predicting none.", "caveats": ["By our own rule, a cell is partly crystallised if its cations' strongest Bragg peak is over half a perfect crystal's. Glassy ones have 0.15 to 0.4 of it, and some lie between.", "The hybrid's gaps of these glasses can miss those of real films by about 2 eV either way. Silica's is 9.9 eV against a measured 8.9 (Afanas'ev and Stesmans, 2000), and MgO's barriers on GaN are 2.3 eV for holes and 0.1 for electrons, against a measured 1.2 and 2.8 (Supardan and colleagues, 2019)."], "quench_ps": 13.8, "partly_crystallised": false, "strongest_bragg_peak_of_the_cations": 0.236, "barriers_ev": {"electrons": -0.214, "holes": 1.463}, "r2scan_gap_at_one_k_point_ev": 0.94, "largest_force_left_ev_angstrom": 0.08, "structure_from_learned_potential": {"lattice_angstrom": [[9.228, 5.328, 0.0], [-9.228, 5.328, 0.0], [0.0, 0.0, 45.685]], "sites_fractional": [["Si", 0.9974, 0.4991, 0.5989], ["Si", 0.1697, 0.8468, 0.5986], ["Si", 0.9932, 0.9969, 0.6005], ["Si", 0.1681, 0.3343, 0.6018], ["Si", 0.3293, 0.6706, 0.5999], ["Si", 0.3355, 0.1676, 0.5993], ["Si", 0.5036, 0.4987, 0.6003], ["Si", 0.6569, 0.8234, 0.5987], ["Si", 0.5017, 0.9986, 0.5996], ["Si", 0.668, 0.3328, 0.6012], ["Si", 0.8367, 0.6679, 0.6009], ["Si", 0.8311, 0.163, 0.6011], ["C", 0.1633, 0.6705, 0.5864], ["C", 0.3387, 0.0046, 0.585], ["C", 0.1646, 0.1656, 0.5874], ["C", 0.3343, 0.5017, 0.5877], ["C", 0.4962, 0.8313, 0.5852], ["C", 0.5022, 0.3332, 0.5863], ["C", 0.6683, 0.6636, 0.586], ["C", 0.8272, 0.9959, 0.5867], ["C", 0.6685, 0.1675, 0.5867], ["C", 0.8316, 0.4993, 0.5863], ["C", 0.9981, 0.8351, 0.5859], ["C", 0.0001, 0.3313, 0.5872], ["Si", 0.1661, 0.6675, 0.5448], ["Si", 0.3345, 0.0009, 0.5443], ["Si", 0.166, 0.1665, 0.5453], ["Si", 0.3335, 0.5002, 0.5454], ["Si", 0.4991, 0.8329, 0.5444], ["Si", 0.5008, 0.3334, 0.5449], ["Si", 0.6671, 0.6659, 0.5448], ["Si", 0.8322, 0.9994, 0.545], ["Si", 0.6672, 0.1671, 0.5451], ["Si", 0.8325, 0.4998, 0.5449], ["Si", 0.9992, 0.8335, 0.5447], ["Si", 1.0, 0.3325, 0.5452], ["C", 0.1667, 0.5, 0.5311], ["C", 0.3333, 0.8333, 0.5311], ["C", 0.1667, 1.0, 0.5311], ["C", 0.3333, 0.3333, 0.5311], ["C", 0.5, 0.6667, 0.5311], ["C", 0.5, 0.1667, 0.5311], ["C", 0.6667, 0.5, 0.5311], ["C", 0.8333, 0.8333, 0.5311], ["C", 0.6667, 1.0, 0.5311], ["C", 0.8333, 0.3333, 0.5311], ["C", 0.0, 0.6667, 0.5311], ["C", 0.0, 0.1667, 0.5311], ["Si", 0.1667, 0.5, 0.4896], ["Si", 0.3333, 0.8333, 0.4896], ["Si", 0.1667, 1.0, 0.4896], ["Si", 0.3333, 0.3333, 0.4896], ["Si", 0.5, 0.6667, 0.4896], ["Si", 0.5, 0.1667, 0.4896], ["Si", 0.6667, 0.5, 0.4896], ["Si", 0.8333, 0.8333, 0.4896], ["Si", 0.6667, 1.0, 0.4896], ["Si", 0.8333, 0.3333, 0.4896], ["Si", 0.0, 0.6667, 0.4896], ["Si", 0.0, 0.1667, 0.4896], ["C", 0.1667, 0.6667, 0.4758], ["C", 0.3333, 0.0, 0.4758], ["C", 0.1667, 0.1667, 0.4758], ["C", 0.3333, 0.5, 0.4758], ["C", 0.5, 0.8333, 0.4758], ["C", 0.5, 0.3333, 0.4758], ["C", 0.6667, 0.6667, 0.4758], ["C", 0.8333, 0.0, 0.4758], ["C", 0.6667, 0.1667, 0.4758], ["C", 0.8333, 0.5, 0.4758], ["C", 0.0, 0.8333, 0.4758], ["C", 0.0, 0.3333, 0.4758], ["Si", 0.1667, 0.6667, 0.4345], ["Si", 0.3333, 0.0, 0.4345], ["Si", 0.1667, 0.1667, 0.4345], ["Si", 0.3333, 0.5, 0.4345], ["Si", 0.5, 0.8333, 0.4345], ["Si", 0.5, 0.3333, 0.4345], ["Si", 0.6667, 0.6667, 0.4345], ["Si", 0.8333, 0.0, 0.4345], ["Si", 0.6667, 0.1667, 0.4345], ["Si", 0.8333, 0.5, 0.4345], ["Si", 0.0, 0.8333, 0.4345], ["Si", 0.0, 0.3333, 0.4345], ["C", 1.0, 0.5, 0.4208], ["C", 0.1667, 0.8333, 0.4208], ["C", 0.0, 0.0, 0.4208], ["C", 0.1667, 0.3333, 0.4208], ["C", 0.3333, 0.6667, 0.4208], ["C", 0.3333, 0.1667, 0.4208], ["C", 0.5, 0.5, 0.4208], ["C", 0.6667, 0.8333, 0.4208], ["C", 0.5, 1.0, 0.4208], ["C", 0.6667, 0.3333, 0.4208], ["C", 0.8333, 0.6667, 0.4208], ["C", 0.8333, 0.1667, 0.4208], ["Si", 1.0, 0.5, 0.3794], ["Si", 0.1667, 0.8333, 0.3794], ["Si", 0.0, 0.0, 0.3794], ["Si", 0.1667, 0.3333, 0.3794], ["Si", 0.3333, 0.6667, 0.3794], ["Si", 0.3333, 0.1667, 0.3794], ["Si", 0.5, 0.5, 0.3794], ["Si", 0.6667, 0.8333, 0.3794], ["Si", 0.5, 1.0, 0.3794], ["Si", 0.6667, 0.3333, 0.3794], ["Si", 0.8333, 0.6667, 0.3794], ["Si", 0.8333, 0.1667, 0.3794], ["C", 0.1667, 0.6667, 0.3656], ["C", 0.3333, 0.0, 0.3656], ["C", 0.1667, 0.1667, 0.3656], ["C", 0.3333, 0.5, 0.3656], ["C", 0.5, 0.8333, 0.3656], ["C", 0.5, 0.3333, 0.3656], ["C", 0.6667, 0.6667, 0.3656], ["C", 0.8333, 0.0, 0.3656], ["C", 0.6667, 0.1667, 0.3656], ["C", 0.8333, 0.5, 0.3656], ["C", 0.0, 0.8333, 0.3656], ["C", 0.0, 0.3333, 0.3656], ["H", 0.1667, 0.6667, 0.3422], ["H", 0.3333, 0.0, 0.3422], ["H", 0.1667, 0.1667, 0.3422], ["H", 0.3333, 0.5, 0.3422], ["H", 0.5, 0.8333, 0.3422], ["H", 0.5, 0.3333, 0.3422], ["H", 0.6667, 0.6667, 0.3422], ["H", 0.8333, 0.0, 0.3422], ["H", 0.6667, 0.1667, 0.3422], ["H", 0.8333, 0.5, 0.3422], ["H", 0.0, 0.8333, 0.3422], ["H", 0.0, 0.3333, 0.3422], ["Si", 0.0029, 0.5004, 0.0058], ["Si", 0.1703, 0.8369, 0.9976], ["Si", 0.0023, 0.0047, 0.9979], ["Si", 0.1709, 0.3338, 0.0027], ["Si", 0.3302, 0.6602, 0.0003], ["Si", 0.3369, 0.1674, 0.9997], ["Si", 0.5009, 0.501, 0.9979], ["Si", 0.6601, 0.8338, 0.0002], ["Si", 0.5025, 0.0045, 0.0002], ["Si", 0.6711, 0.336, 0.0005], ["Si", 0.8376, 0.67, 0.9987], ["Si", 0.8335, 0.1684, 0.9986], ["C", 0.1692, 0.6705, 0.014], ["C", 0.3338, 0.0006, 0.0138], ["C", 0.1692, 0.1663, 0.0142], ["C", 0.3366, 0.5002, 0.0148], ["C", 0.4947, 0.8321, 0.0142], ["C", 0.5029, 0.3357, 0.0133], ["C", 0.6682, 0.6678, 0.0126], ["C", 0.8323, 0.0006, 0.0129], ["C", 0.67, 0.1696, 0.0141], ["C", 0.8355, 0.5034, 0.0146], ["C", 0.0032, 0.8367, 0.0124], ["C", 0.0016, 0.3319, 0.015], ["Si", 0.1674, 0.668, 0.0554], ["Si", 0.3329, 0.9999, 0.0548], ["Si", 0.167, 0.1659, 0.0551], ["Si", 0.3348, 0.5003, 0.0555], ["Si", 0.4989, 0.8331, 0.0551], ["Si", 0.5002, 0.3338, 0.0547], ["Si", 0.667, 0.6668, 0.0543], ["Si", 0.8332, 0.0001, 0.0544], ["Si", 0.6672, 0.1668, 0.055], ["Si", 0.8336, 0.5008, 0.0557], ["Si", 0.0007, 0.8344, 0.0541], ["Si", 0.9998, 0.3326, 0.0559], ["C", 0.1667, 0.5, 0.0688], ["C", 0.3333, 0.8333, 0.0688], ["C", 0.1667, 1.0, 0.0688], ["C", 0.3333, 0.3333, 0.0688], ["C", 0.5, 0.6667, 0.0688], ["C", 0.5, 0.1667, 0.0688], ["C", 0.6667, 0.5, 0.0688], ["C", 0.8333, 0.8333, 0.0688], ["C", 0.6667, 1.0, 0.0688], ["C", 0.8333, 0.3333, 0.0688], ["C", 0.0, 0.6667, 0.0688], ["C", 0.0, 0.1667, 0.0688], ["Si", 0.1667, 0.5, 0.1102], ["Si", 0.3333, 0.8333, 0.1102], ["Si", 0.1667, 1.0, 0.1102], ["Si", 0.3333, 0.3333, 0.1102], ["Si", 0.5, 0.6667, 0.1102], ["Si", 0.5, 0.1667, 0.1102], ["Si", 0.6667, 0.5, 0.1102], ["Si", 0.8333, 0.8333, 0.1102], ["Si", 0.6667, 1.0, 0.1102], ["Si", 0.8333, 0.3333, 0.1102], ["Si", 0.0, 0.6667, 0.1102], ["Si", 0.0, 0.1667, 0.1102], ["C", 0.1667, 0.6667, 0.124], ["C", 0.3333, 0.0, 0.124], ["C", 0.1667, 0.1667, 0.124], ["C", 0.3333, 0.5, 0.124], ["C", 0.5, 0.8333, 0.124], ["C", 0.5, 0.3333, 0.124], ["C", 0.6667, 0.6667, 0.124], ["C", 0.8333, 0.0, 0.124], ["C", 0.6667, 0.1667, 0.124], ["C", 0.8333, 0.5, 0.124], ["C", 0.0, 0.8333, 0.124], ["C", 0.0, 0.3333, 0.124], ["Si", 0.1667, 0.6667, 0.1654], ["Si", 0.3333, 0.0, 0.1654], ["Si", 0.1667, 0.1667, 0.1654], ["Si", 0.3333, 0.5, 0.1654], ["Si", 0.5, 0.8333, 0.1654], ["Si", 0.5, 0.3333, 0.1654], ["Si", 0.6667, 0.6667, 0.1654], ["Si", 0.8333, 0.0, 0.1654], ["Si", 0.6667, 0.1667, 0.1654], ["Si", 0.8333, 0.5, 0.1654], ["Si", 0.0, 0.8333, 0.1654], ["Si", 0.0, 0.3333, 0.1654], ["C", 1.0, 0.5, 0.179], ["C", 0.1667, 0.8333, 0.179], ["C", 0.0, 0.0, 0.179], ["C", 0.1667, 0.3333, 0.179], ["C", 0.3333, 0.6667, 0.179], ["C", 0.3333, 0.1667, 0.179], ["C", 0.5, 0.5, 0.179], ["C", 0.6667, 0.8333, 0.179], ["C", 0.5, 1.0, 0.179], ["C", 0.6667, 0.3333, 0.179], ["C", 0.8333, 0.6667, 0.179], ["C", 0.8333, 0.1667, 0.179], ["Si", 1.0, 0.5, 0.2205], ["Si", 0.1667, 0.8333, 0.2205], ["Si", 0.0, 0.0, 0.2205], ["Si", 0.1667, 0.3333, 0.2205], ["Si", 0.3333, 0.6667, 0.2205], ["Si", 0.3333, 0.1667, 0.2205], ["Si", 0.5, 0.5, 0.2205], ["Si", 0.6667, 0.8333, 0.2205], ["Si", 0.5, 1.0, 0.2205], ["Si", 0.6667, 0.3333, 0.2205], ["Si", 0.8333, 0.6667, 0.2205], ["Si", 0.8333, 0.1667, 0.2205], ["C", 0.1667, 0.6667, 0.2343], ["C", 0.3333, 0.0, 0.2343], ["C", 0.1667, 0.1667, 0.2343], ["C", 0.3333, 0.5, 0.2343], ["C", 0.5, 0.8333, 0.2343], ["C", 0.5, 0.3333, 0.2343], ["C", 0.6667, 0.6667, 0.2343], ["C", 0.8333, 0.0, 0.2343], ["C", 0.6667, 0.1667, 0.2343], ["C", 0.8333, 0.5, 0.2343], ["C", 0.0, 0.8333, 0.2343], ["C", 0.0, 0.3333, 0.2343], ["H", 0.1667, 0.6667, 0.2577], ["H", 0.3333, 0.0, 0.2577], ["H", 0.1667, 0.1667, 0.2577], ["H", 0.3333, 0.5, 0.2577], ["H", 0.5, 0.8333, 0.2577], ["H", 0.5, 0.3333, 0.2577], ["H", 0.6667, 0.6667, 0.2577], ["H", 0.8333, 0.0, 0.2577], ["H", 0.6667, 0.1667, 0.2577], ["H", 0.8333, 0.5, 0.2577], ["H", 0.0, 0.8333, 0.2577], ["H", 0.0, 0.3333, 0.2577], ["O", 0.8339, 0.924, 0.8476], ["O", 0.9819, 0.1475, 0.8022], ["La", 0.9741, 0.1262, 0.7484], ["La", 0.1668, 0.1508, 0.6673], ["O", 0.5012, 0.5626, 0.7594], ["La", 0.7016, 0.9994, 0.8131], ["O", 0.1709, 0.3354, 0.9671], ["O", 0.1665, 0.0356, 0.7623], ["O", 0.0424, 0.6349, 0.8973], ["O", 0.6251, 0.8906, 0.9025], ["O", 0.156, 0.5119, 0.6873], ["Ti", 0.4059, 0.9069, 0.723], ["O", 0.2709, 0.0254, 0.8158], ["O", 0.6719, 0.3311, 0.6378], ["La", 0.4864, 0.1333, 0.668], ["O", 0.6914, 0.3536, 0.9653], ["O", 0.8288, 0.1546, 0.6377], ["O", 0.3719, 0.7423, 0.7421], ["O", 0.0801, 0.4631, 0.7862], ["N", 0.1363, 0.7587, 0.7801], ["Ti", 0.3004, 0.9512, 0.782], ["La", 0.7866, 0.8218, 0.9333], ["O", 0.5828, 0.7431, 0.8131], ["La", 0.6596, 0.5652, 0.7957], ["La", 0.1567, 0.5086, 0.8777], ["O", 0.4354, 0.0539, 0.7487], ["O", 0.0573, 0.3784, 0.9205], ["O", 0.8412, 0.8202, 0.7658], ["La", 0.0135, 0.9257, 0.8101], ["O", 0.5806, 0.4883, 0.8456], ["La", 0.1921, 0.0231, 0.927], ["O", 0.6148, 0.0822, 0.8512], ["O", 0.5125, 0.4943, 0.6363], ["O", 0.5107, 0.0152, 0.9653], ["O", 0.8476, 0.6685, 0.637], ["La", 0.0122, 0.8208, 0.7322], ["La", 0.6995, 0.2438, 0.7457], ["O", 0.727, 0.0492, 0.7627], ["O", 0.6792, 0.3039, 0.6981], ["O", 0.3751, 0.5969, 0.9074], ["La", 0.3812, 0.557, 0.6663], ["O", 0.9638, 0.2417, 0.858], ["La", 0.3436, 0.6537, 0.8001], ["La", 0.3696, 0.2996, 0.7454], ["O", 0.6294, 0.7941, 0.634], ["N", 0.143, 0.0671, 0.8631], ["La", 0.3553, 0.2795, 0.835], ["O", 0.2556, 0.8911, 0.7015], ["La", 0.5315, 0.3277, 0.9297], ["Ti", 0.9824, 0.0772, 0.8682], ["Ti", 0.9852, 0.579, 0.7986], ["O", 0.3823, 0.2953, 0.6936], ["La", 0.1205, 0.7037, 0.6628], ["La", 0.9373, 0.5034, 0.9406], ["La", 0.4243, 0.8354, 0.9334], ["O", 0.9864, 0.4808, 0.8347], ["La", 0.8947, 0.3357, 0.6719], ["N", 0.8552, 0.1908, 0.9615], ["La", 0.1179, 0.5175, 0.735], ["N", 0.4855, 0.495, 0.9603], ["O", 0.8334, 0.4833, 0.7735], ["O", 0.1783, 0.8346, 0.9618], ["O", 0.7497, 0.3645, 0.9041], ["O", 0.3425, 0.1731, 0.6352], ["O", 0.9773, 0.9942, 0.6366], ["O", 0.8457, 0.6647, 0.9631], ["O", 0.5081, 0.9967, 0.6351], ["O", 0.6305, 0.6956, 0.6939], ["La", 0.8272, 0.553, 0.868], ["O", 0.9118, 0.2883, 0.7242], ["O", 0.4818, 0.3199, 0.791], ["O", 0.1796, 0.8839, 0.6334], ["O", 0.9342, 0.0686, 0.9078], ["O", 0.9904, 0.4948, 0.6348], ["O", 0.7231, 0.6518, 0.8966], ["O", 0.9386, 0.6166, 0.7015], ["O", 0.3088, 0.6322, 0.9649], ["O", 0.6338, 0.8294, 0.9651], ["O", 0.3451, 0.1648, 0.9641], ["La", 0.3669, 0.9466, 0.8552], ["La", 0.5664, 0.6978, 0.8679], ["N", 0.2371, 0.4198, 0.83], ["O", 0.1851, 0.3413, 0.7428], ["O", 0.573, 0.9678, 0.7034], ["La", 0.7671, 0.9358, 0.6672], ["La", 0.6971, 0.526, 0.6728], ["La", 0.7406, 0.1422, 0.8942], ["O", 0.4031, 0.0315, 0.9045], ["O", 0.9679, 0.9926, 0.7049], ["O", 0.3036, 0.3052, 0.9174], ["N", 0.0108, 0.0239, 0.9608], ["La", 0.6248, 0.7843, 0.7395], ["O", 0.316, 0.677, 0.6357], ["O", 0.4324, 0.9127, 0.8012], ["O", 0.9007, 0.6734, 0.8208], ["Ti", 0.006, 0.1991, 0.9429], ["Ti", 0.3243, 0.4641, 0.9391], ["Ti", 0.0505, 0.3352, 0.819], ["O", 0.1753, 0.3365, 0.6385], ["O", 0.3463, 0.7231, 0.8521]]}, "structure_after_r2scan": {"lattice_angstrom": [[9.228, 5.328, 0.0], [-9.228, 5.328, 0.0], [0.0, 0.0, 45.685]], "sites_fractional": [["Si", 0.9997, 0.5032, 0.5998], ["Si", 0.1658, 0.8459, 0.5989], ["Si", 0.9905, 0.9963, 0.5992], ["Si", 0.1667, 0.3289, 0.6024], ["Si", 0.3344, 0.6651, 0.6004], ["Si", 0.3384, 0.168, 0.5984], ["Si", 0.5064, 0.4997, 0.5995], ["Si", 0.6605, 0.8265, 0.5976], ["Si", 0.4973, 0.9951, 0.5998], ["Si", 0.6694, 0.3344, 0.6003], ["Si", 0.8355, 0.6693, 0.5991], ["Si", 0.829, 0.163, 0.6009], ["C", 0.1677, 0.6719, 0.5875], ["C", 0.3357, 0.0018, 0.5849], ["C", 0.1649, 0.1637, 0.5871], ["C", 0.3335, 0.4967, 0.5875], ["C", 0.4965, 0.8302, 0.5852], ["C", 0.5036, 0.334, 0.5855], ["C", 0.668, 0.665, 0.5848], ["C", 0.8278, 0.9987, 0.5856], ["C", 0.6654, 0.1654, 0.5868], ["C", 0.8338, 0.5005, 0.586], ["C", 0.9976, 0.8354, 0.5849], ["C", 0.0002, 0.3327, 0.5882], ["Si", 0.1671, 0.6681, 0.5453], ["Si", 0.3339, 0.0002, 0.5443], ["Si", 0.1662, 0.1662, 0.5452], ["Si", 0.3332, 0.4989, 0.5455], ["Si", 0.4989, 0.8326, 0.5445], ["Si", 0.5011, 0.3336, 0.5446], ["Si", 0.6669, 0.666, 0.5443], ["Si", 0.8322, 1.0, 0.5446], ["Si", 0.6664, 0.1664, 0.5452], ["Si", 0.8331, 0.4998, 0.5448], ["Si", 0.9994, 0.8337, 0.5443], ["Si", 0.0001, 0.3329, 0.5457], ["C", 0.1667, 0.5, 0.5311], ["C", 0.3333, 0.8333, 0.5311], ["C", 0.1667, 1.0, 0.5311], ["C", 0.3333, 0.3333, 0.5311], ["C", 0.5, 0.6667, 0.5311], ["C", 0.5, 0.1667, 0.5311], ["C", 0.6667, 0.5, 0.5311], ["C", 0.8333, 0.8333, 0.5311], ["C", 0.6667, 1.0, 0.5311], ["C", 0.8333, 0.3333, 0.5311], ["C", 0.0, 0.6667, 0.5311], ["C", 0.0, 0.1667, 0.5311], ["Si", 0.1667, 0.5, 0.4896], ["Si", 0.3333, 0.8333, 0.4896], ["Si", 0.1667, 1.0, 0.4896], ["Si", 0.3333, 0.3333, 0.4896], ["Si", 0.5, 0.6667, 0.4896], ["Si", 0.5, 0.1667, 0.4896], ["Si", 0.6667, 0.5, 0.4896], ["Si", 0.8333, 0.8333, 0.4896], ["Si", 0.6667, 1.0, 0.4896], ["Si", 0.8333, 0.3333, 0.4896], ["Si", 0.0, 0.6667, 0.4896], ["Si", 0.0, 0.1667, 0.4896], ["C", 0.1667, 0.6667, 0.4758], ["C", 0.3333, 0.0, 0.4758], ["C", 0.1667, 0.1667, 0.4758], ["C", 0.3333, 0.5, 0.4758], ["C", 0.5, 0.8333, 0.4758], ["C", 0.5, 0.3333, 0.4758], ["C", 0.6667, 0.6667, 0.4758], ["C", 0.8333, 0.0, 0.4758], ["C", 0.6667, 0.1667, 0.4758], ["C", 0.8333, 0.5, 0.4758], ["C", 0.0, 0.8333, 0.4758], ["C", 0.0, 0.3333, 0.4758], ["Si", 0.1667, 0.6667, 0.4345], ["Si", 0.3333, 0.0, 0.4345], ["Si", 0.1667, 0.1667, 0.4345], ["Si", 0.3333, 0.5, 0.4345], ["Si", 0.5, 0.8333, 0.4345], ["Si", 0.5, 0.3333, 0.4345], ["Si", 0.6667, 0.6667, 0.4345], ["Si", 0.8333, 0.0, 0.4345], ["Si", 0.6667, 0.1667, 0.4345], ["Si", 0.8333, 0.5, 0.4345], ["Si", 0.0, 0.8333, 0.4345], ["Si", 0.0, 0.3333, 0.4345], ["C", 1.0, 0.5, 0.4208], ["C", 0.1667, 0.8333, 0.4208], ["C", 0.0, 0.0, 0.4208], ["C", 0.1667, 0.3333, 0.4208], ["C", 0.3333, 0.6667, 0.4208], ["C", 0.3333, 0.1667, 0.4208], ["C", 0.5, 0.5, 0.4208], ["C", 0.6667, 0.8333, 0.4208], ["C", 0.5, 1.0, 0.4208], ["C", 0.6667, 0.3333, 0.4208], ["C", 0.8333, 0.6667, 0.4208], ["C", 0.8333, 0.1667, 0.4208], ["Si", 1.0, 0.5, 0.3794], ["Si", 0.1667, 0.8333, 0.3794], ["Si", 0.0, 0.0, 0.3794], ["Si", 0.1667, 0.3333, 0.3794], ["Si", 0.3333, 0.6667, 0.3794], ["Si", 0.3333, 0.1667, 0.3794], ["Si", 0.5, 0.5, 0.3794], ["Si", 0.6667, 0.8333, 0.3794], ["Si", 0.5, 1.0, 0.3794], ["Si", 0.6667, 0.3333, 0.3794], ["Si", 0.8333, 0.6667, 0.3794], ["Si", 0.8333, 0.1667, 0.3794], ["C", 0.1667, 0.6667, 0.3656], ["C", 0.3333, 0.0, 0.3656], ["C", 0.1667, 0.1667, 0.3656], ["C", 0.3333, 0.5, 0.3656], ["C", 0.5, 0.8333, 0.3656], ["C", 0.5, 0.3333, 0.3656], ["C", 0.6667, 0.6667, 0.3656], ["C", 0.8333, 0.0, 0.3656], ["C", 0.6667, 0.1667, 0.3656], ["C", 0.8333, 0.5, 0.3656], ["C", 0.0, 0.8333, 0.3656], ["C", 0.0, 0.3333, 0.3656], ["H", 0.1667, 0.6667, 0.3422], ["H", 0.3333, 0.0, 0.3422], ["H", 0.1667, 0.1667, 0.3422], ["H", 0.3333, 0.5, 0.3422], ["H", 0.5, 0.8333, 0.3422], ["H", 0.5, 0.3333, 0.3422], ["H", 0.6667, 0.6667, 0.3422], ["H", 0.8333, 0.0, 0.3422], ["H", 0.6667, 0.1667, 0.3422], ["H", 0.8333, 0.5, 0.3422], ["H", 0.0, 0.8333, 0.3422], ["H", 0.0, 0.3333, 0.3422], ["Si", 0.0015, 0.4996, 0.0105], ["Si", 0.169, 0.8363, 0.9976], ["Si", 0.0005, 0.0032, 0.9981], ["Si", 0.171, 0.3337, 0.002], ["Si", 0.3299, 0.6584, 0.9998], ["Si", 0.3328, 0.1638, 0.9999], ["Si", 0.5015, 0.4987, 0.9975], ["Si", 0.6581, 0.8328, 0.0001], ["Si", 0.5008, 0.0043, 0.0], ["Si", 0.6685, 0.3324, 0.0008], ["Si", 0.8379, 0.67, 0.9985], ["Si", 0.8306, 0.1657, 0.9988], ["C", 0.1678, 0.6685, 0.0135], ["C", 0.3324, 0.9988, 0.0139], ["C", 0.1672, 0.1663, 0.0141], ["C", 0.3364, 0.4989, 0.0143], ["C", 0.4929, 0.8313, 0.0138], ["C", 0.5011, 0.3329, 0.013], ["C", 0.6679, 0.667, 0.0121], ["C", 0.8306, 0.999, 0.0129], ["C", 0.6684, 0.1677, 0.0143], ["C", 0.8345, 0.5018, 0.0144], ["C", 0.0025, 0.8358, 0.0125], ["C", 0.0008, 0.3315, 0.0145], ["Si", 0.168, 0.6686, 0.0559], ["Si", 0.3326, 0.9998, 0.0548], ["Si", 0.1671, 0.166, 0.055], ["Si", 0.3353, 0.5, 0.0552], ["Si", 0.4986, 0.8328, 0.0549], ["Si", 0.4995, 0.3328, 0.0545], ["Si", 0.667, 0.667, 0.0541], ["Si", 0.8324, 0.9994, 0.0543], ["Si", 0.6664, 0.1659, 0.0551], ["Si", 0.8327, 0.5006, 0.0563], ["Si", 0.0006, 0.8348, 0.0541], ["Si", 0.9997, 0.3317, 0.0564], ["C", 0.1667, 0.5, 0.0688], ["C", 0.3333, 0.8333, 0.0688], ["C", 0.1667, 1.0, 0.0688], ["C", 0.3333, 0.3333, 0.0688], ["C", 0.5, 0.6667, 0.0688], ["C", 0.5, 0.1667, 0.0688], ["C", 0.6667, 0.5, 0.0688], ["C", 0.8333, 0.8333, 0.0688], ["C", 0.6667, 1.0, 0.0688], ["C", 0.8333, 0.3333, 0.0688], ["C", 0.0, 0.6667, 0.0688], ["C", 0.0, 0.1667, 0.0688], ["Si", 0.1667, 0.5, 0.1102], ["Si", 0.3333, 0.8333, 0.1102], ["Si", 0.1667, 1.0, 0.1102], ["Si", 0.3333, 0.3333, 0.1102], ["Si", 0.5, 0.6667, 0.1102], ["Si", 0.5, 0.1667, 0.1102], ["Si", 0.6667, 0.5, 0.1102], ["Si", 0.8333, 0.8333, 0.1102], ["Si", 0.6667, 1.0, 0.1102], ["Si", 0.8333, 0.3333, 0.1102], ["Si", 0.0, 0.6667, 0.1102], ["Si", 0.0, 0.1667, 0.1102], ["C", 0.1667, 0.6667, 0.124], ["C", 0.3333, 0.0, 0.124], ["C", 0.1667, 0.1667, 0.124], ["C", 0.3333, 0.5, 0.124], ["C", 0.5, 0.8333, 0.124], ["C", 0.5, 0.3333, 0.124], ["C", 0.6667, 0.6667, 0.124], ["C", 0.8333, 0.0, 0.124], ["C", 0.6667, 0.1667, 0.124], ["C", 0.8333, 0.5, 0.124], ["C", 0.0, 0.8333, 0.124], ["C", 0.0, 0.3333, 0.124], ["Si", 0.1667, 0.6667, 0.1654], ["Si", 0.3333, 0.0, 0.1654], ["Si", 0.1667, 0.1667, 0.1654], ["Si", 0.3333, 0.5, 0.1654], ["Si", 0.5, 0.8333, 0.1654], ["Si", 0.5, 0.3333, 0.1654], ["Si", 0.6667, 0.6667, 0.1654], ["Si", 0.8333, 0.0, 0.1654], ["Si", 0.6667, 0.1667, 0.1654], ["Si", 0.8333, 0.5, 0.1654], ["Si", 0.0, 0.8333, 0.1654], ["Si", 0.0, 0.3333, 0.1654], ["C", 1.0, 0.5, 0.179], ["C", 0.1667, 0.8333, 0.179], ["C", 0.0, 0.0, 0.179], ["C", 0.1667, 0.3333, 0.179], ["C", 0.3333, 0.6667, 0.179], ["C", 0.3333, 0.1667, 0.179], ["C", 0.5, 0.5, 0.179], ["C", 0.6667, 0.8333, 0.179], ["C", 0.5, 1.0, 0.179], ["C", 0.6667, 0.3333, 0.179], ["C", 0.8333, 0.6667, 0.179], ["C", 0.8333, 0.1667, 0.179], ["Si", 1.0, 0.5, 0.2205], ["Si", 0.1667, 0.8333, 0.2205], ["Si", 0.0, 0.0, 0.2205], ["Si", 0.1667, 0.3333, 0.2205], ["Si", 0.3333, 0.6667, 0.2205], ["Si", 0.3333, 0.1667, 0.2205], ["Si", 0.5, 0.5, 0.2205], ["Si", 0.6667, 0.8333, 0.2205], ["Si", 0.5, 1.0, 0.2205], ["Si", 0.6667, 0.3333, 0.2205], ["Si", 0.8333, 0.6667, 0.2205], ["Si", 0.8333, 0.1667, 0.2205], ["C", 0.1667, 0.6667, 0.2343], ["C", 0.3333, 0.0, 0.2343], ["C", 0.1667, 0.1667, 0.2343], ["C", 0.3333, 0.5, 0.2343], ["C", 0.5, 0.8333, 0.2343], ["C", 0.5, 0.3333, 0.2343], ["C", 0.6667, 0.6667, 0.2343], ["C", 0.8333, 0.0, 0.2343], ["C", 0.6667, 0.1667, 0.2343], ["C", 0.8333, 0.5, 0.2343], ["C", 0.0, 0.8333, 0.2343], ["C", 0.0, 0.3333, 0.2343], ["H", 0.1667, 0.6667, 0.2577], ["H", 0.3333, 0.0, 0.2577], ["H", 0.1667, 0.1667, 0.2577], ["H", 0.3333, 0.5, 0.2577], ["H", 0.5, 0.8333, 0.2577], ["H", 0.5, 0.3333, 0.2577], ["H", 0.6667, 0.6667, 0.2577], ["H", 0.8333, 0.0, 0.2577], ["H", 0.6667, 0.1667, 0.2577], ["H", 0.8333, 0.5, 0.2577], ["H", 0.0, 0.8333, 0.2577], ["H", 0.0, 0.3333, 0.2577], ["O", 0.8284, 0.9181, 0.8457], ["O", 0.9908, 0.1459, 0.8018], ["La", 0.9843, 0.1222, 0.7481], ["La", 0.1592, 0.0888, 0.6644], ["O", 0.5426, 0.543, 0.7512], ["La", 0.6995, 0.9956, 0.8117], ["O", 0.1675, 0.3357, 0.9659], ["O", 0.1754, 0.0264, 0.7619], ["O", 0.0336, 0.6209, 0.8989], ["O", 0.622, 0.8917, 0.9019], ["O", 0.1692, 0.5086, 0.6876], ["Ti", 0.4206, 0.919, 0.7241], ["O", 0.2715, 0.027, 0.8164], ["O", 0.6797, 0.3387, 0.6367], ["La", 0.5098, 0.1523, 0.6674], ["O", 0.692, 0.3508, 0.9657], ["O", 0.8218, 0.1545, 0.6375], ["O", 0.3839, 0.7468, 0.7409], ["O", 0.0727, 0.4535, 0.7861], ["N", 0.1416, 0.7549, 0.7814], ["Ti", 0.3009, 0.9555, 0.7827], ["La", 0.7827, 0.815, 0.9344], ["O", 0.5749, 0.7357, 0.8087], ["La", 0.6565, 0.5582, 0.7957], ["La", 0.1548, 0.505, 0.878], ["O", 0.4478, 0.063, 0.7503], ["O", 0.0309, 0.3537, 0.9173], ["O", 0.8501, 0.8246, 0.766], ["La", 0.0112, 0.9184, 0.8103], ["O", 0.5795, 0.4875, 0.8474], ["La", 0.1766, 0.006, 0.927], ["O", 0.6212, 0.0863, 0.8507], ["O", 0.5239, 0.4979, 0.6352], ["O", 0.5098, 0.0198, 0.9649], ["O", 0.8459, 0.6784, 0.6346], ["La", 0.0176, 0.8104, 0.7323], ["La", 0.7189, 0.2499, 0.7442], ["O", 0.7368, 0.0498, 0.762], ["O", 0.7015, 0.3207, 0.698], ["O", 0.3754, 0.5938, 0.9073], ["La", 0.3703, 0.4986, 0.6683], ["O", 0.9618, 0.2316, 0.8574], ["La", 0.3324, 0.6611, 0.8028], ["La", 0.3802, 0.2897, 0.7441], ["O", 0.6421, 0.8055, 0.6326], ["N", 0.1362, 0.053, 0.8632], ["La", 0.3528, 0.2808, 0.8367], ["O", 0.2747, 0.9086, 0.7014], ["La", 0.5195, 0.2965, 0.931], ["Ti", 0.9768, 0.0642, 0.8682], ["Ti", 0.9838, 0.5746, 0.7986], ["O", 0.3706, 0.2769, 0.6917], ["La", 0.1806, 0.7184, 0.6627], ["La", 0.9289, 0.4863, 0.9409], ["La", 0.4265, 0.8356, 0.9338], ["O", 0.9894, 0.4802, 0.8349], ["La", 0.9199, 0.3428, 0.6709], ["N", 0.8546, 0.1914, 0.9617], ["La", 0.1362, 0.514, 0.7355], ["N", 0.4906, 0.4899, 0.9597], ["O", 0.8339, 0.4837, 0.7728], ["O", 0.1775, 0.831, 0.9618], ["O", 0.7439, 0.3601, 0.9046], ["O", 0.3538, 0.1735, 0.634], ["O", 0.9666, 0.9925, 0.6351], ["O", 0.8486, 0.6624, 0.963], ["O", 0.4902, 0.9851, 0.6355], ["O", 0.6384, 0.697, 0.6924], ["La", 0.8245, 0.5497, 0.8685], ["O", 0.9275, 0.2857, 0.7228], ["O", 0.47, 0.3194, 0.7931], ["O", 0.1637, 0.8793, 0.6343], ["O", 0.9331, 0.0571, 0.9079], ["O", 0.9997, 0.5139, 0.6359], ["O", 0.7448, 0.6787, 0.8937], ["O", 0.9733, 0.631, 0.6989], ["O", 0.3075, 0.6297, 0.9644], ["O", 0.6287, 0.8288, 0.965], ["O", 0.3312, 0.1543, 0.9643], ["La", 0.3749, 0.9562, 0.8557], ["La", 0.5691, 0.7, 0.8675], ["N", 0.2374, 0.4214, 0.8304], ["O", 0.201, 0.3414, 0.7439], ["O", 0.5827, 0.9873, 0.7029], ["La", 0.7574, 0.9348, 0.6674], ["La", 0.7307, 0.5463, 0.6712], ["La", 0.7508, 0.1447, 0.8935], ["O", 0.398, 0.035, 0.9053], ["O", 0.9685, 0.9786, 0.705], ["O", 0.3044, 0.3034, 0.9166], ["N", 0.0059, 0.0201, 0.9607], ["La", 0.6322, 0.7735, 0.7388], ["O", 0.3311, 0.6557, 0.6363], ["O", 0.4364, 0.9181, 0.8016], ["O", 0.8965, 0.665, 0.8205], ["Ti", 0.0016, 0.1921, 0.9431], ["Ti", 0.3322, 0.461, 0.9389], ["Ti", 0.0505, 0.3302, 0.8192], ["O", 0.1691, 0.3164, 0.6389], ["O", 0.3443, 0.7276, 0.8528]]}, "definitions": "The barrier for holes is the channel's valence edge less the insulator's, and that for electrons is the insulator's conduction edge less the channel's. By our own rule, the glass's valence edge passes over one filled level for every 20 anions, which in oxides usually puts it 0.2 to 0.7 eV under the highest, and with nitrogen can put it further. Its conduction edge passes over up to as many empty levels that are spread over fewer than ten atoms.", "run_times": ["r²SCAN and HSE06 on the channel's crystal (8 atoms): 8 s on 16 vCPUs (Intel Xeon).", "melt, quench and vibrations of the glass with PET-MAD, 6 runs (101 atoms): 1,390 to 2,125 s each on 4 vCPUs (AMD EPYC).", "r²SCAN relaxation of the glass in the DFT code, 6 runs (101 atoms): 418 to 1,112 s each on 16 vCPUs (AMD EPYC, Intel Xeon).", "levels of the glass in the DFT code, once with HSE06 and twice with dielectric-dependent PBE0, 6 runs (101 atoms): 565 to 717 s each on 16 vCPUs (Intel Xeon).", "melt and quench of the insulator on the channel with PET-MAD, 10 runs (268 atoms): 666 to 2,121 s each on 16 vCPUs (AMD EPYC, Intel Xeon).", "r²SCAN relaxation of the stack in the DFT code, 10 runs (364 atoms): 307 to 1,078 s each on 16 vCPUs (Intel Xeon)."]}